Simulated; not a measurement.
{"formula": "Ce2AuP3", "space_group": "Pnma", "property": "a calculation that gave no result", "of": {"calculation": "a calculation under pressure"}, "method": {"name": "a calculation under pressure, for the crystal as relaxed in r²SCAN", "program": "The DFT code for the ground state"}, "notes": ["The remaining notes are on the crystal's structure and ground state.", "r²SCAN leaves the 4f electron of trivalent Ce at the Fermi level, which can make an insulator a metal. A partly filled 4f shell has several states in r²SCAN, and a calculation can end in one that is up to 0.1 eV per atom above the lowest.", "r²SCAN can give a metal moments that are too large, or that the real one lacks, and can choose the wrong order."], "caution": "The crystal's structure or ground state is in some doubt; see the notes after the results.", "structure": {"cell": {"a": 7.714, "b": 4.215, "c": 16.162}, "sites": [["Ce", "4c", 0.099, 0.25, 0.2048], ["Ce", "4c", 0.2381, 0.25, 0.4764], ["Au", "4c", 0.0078, 0.25, 0.6489], ["P", "4c", 0.0307, 0.25, 0.9063], ["P", "4c", 0.201, 0.25, 0.7984], ["P", "4c", 0.3853, 0.25, 0.0885]], "relaxed_in": "r²SCAN", "starting_structure": "a measured one from the Crystallography Open Database"}, "ground_state": {"method": "r²SCAN", "program": "dft", "energy_above_hull_meV_per_atom": 0, "magnetic_order": "ferromagnetic", "kind_of_order_is_decided_in_this_method": false}, "notes_on_the_results": {"notes": ["A strained cell's calculation didn't finish.", "The remaining notes are on the crystal's structure and ground state.", "The magnetic order is undecided, since the lowest states are too close to rank with confidence."]}, "run_times": {"this_calculation": ["r²SCAN relaxation in a fixed cell, with its SCF unconverged (48 atoms, 108 k-points, spin-polarised): 1.8 h on 16 vCPUs (Intel Xeon).", "r²SCAN relaxation in a fixed cell, with its SCF unconverged, 2 runs (48 atoms, 108 k-points, spin-polarised): 35 to 62 min each on 32 vCPUs.", "r²SCAN relaxation in a fixed cell, out of memory (48 atoms, 108 k-points, spin-polarised): 4 s on 32 vCPUs (Intel Xeon).", "Together these used 81 vCPU-hours."]}}